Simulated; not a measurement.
{"formula": "Fr2Pb3I8", "space_group": "C2/m", "property": "electric field gradients and quadrupole couplings", "method": {"name": "r²SCAN+rVV10", "program": "dft", "known_error": "In our tests on 74 crystals, 83 quadrupole couplings of various elements lay typically 10% from the measured ones, and within 25% four times in five, though small ones can be far off."}, "notes": ["The gradients are for atoms at rest. Vzz is the tensor's principal value of largest size. A coupling is the size of eQVzz/h, for the isotope's tabulated quadrupole moment Q (Stone, IAEA, INDC(NDS)-0833, 2021). A site's number counts its element's sites in the structure's order.", "Spin–orbit coupling is left out, which can move the gradients at and beside Pb and I. In our tests it moved some heavy elements' by next to nothing, and Bi's in Bi₂Se₃ by over half.", "We haven't compared a gradient at Fr, Pb1 and Pb2 with measurement, so the known error doesn't cover it.", "The remaining notes are on the crystal's structure and ground state.", "Nearly all the compounds of Fr from which the hull is built are copies of like elements' compounds, so a missing competing phase is likelier than usual.", "Without spin–orbit coupling, the gap in r²SCAN+rVV10 of a halide of Tl or Pb is typically about 10% too narrow.", "With spin–orbit coupling a gap in r²SCAN+rVV10 is usually too narrow, so it needn't be nearer the real one than the gap without."], "caution": "Some of these results are doubtful; see the notes after them.", "structure": {"cell": {"a": 18.739, "b": 9.204, "c": 8.211, "beta": 106.46}, "sites": [["Fr", "4i", 0.2555, 0, 0.8246], ["Pb", "2a", 0, 0, 0], ["Pb", "4h", 0, 0.2563, 0.5], ["I", "4i", 0.1053, 0, 0.3895], ["I", "4i", 0.3898, 0, 0.5501], ["I", "8j", 0.0981, 0.2479, 0.892]], "relaxed_in": "r²SCAN+rVV10", "starting_structure": "a guess, made by putting other elements into another crystal's structure, with its cell estimated from like compounds, by learned potentials and a fit to DFT's volumes"}, "values": {"sites": {"Fr": {"Vzz_1e21_V_per_m2": -13.5, "asymmetry": 0.18}, "Pb1": {"Vzz_1e21_V_per_m2": 8.91, "asymmetry": 0.01}, "Pb2": {"Vzz_1e21_V_per_m2": 2.6, "asymmetry": 0.86}, "I1": {"Vzz_1e21_V_per_m2": 4.22, "asymmetry": 0.42, "Vzz_axis": "towards a neighbouring Pb", "isotope": "127I", "quadrupole_coupling_size_MHz": 70.2, "highest_NQR_line_MHz": 20.4}, "I2": {"Vzz_1e21_V_per_m2": -26.8, "asymmetry": 0.06, "Vzz_axis": "at 89° to its shortest bond (to Pb)", "isotope": "127I", "quadrupole_coupling_size_MHz": 446, "highest_NQR_line_MHz": 134}, "I3": {"Vzz_1e21_V_per_m2": -19.6, "asymmetry": 0.12, "Vzz_axis": "at 88° to its shortest bond (to Pb)", "isotope": "127I", "quadrupole_coupling_size_MHz": 326, "highest_NQR_line_MHz": 97.5}}}, "ground_state": {"method": "r²SCAN+rVV10", "program": "dft", "energy_above_hull_meV_per_atom": 59, "magnetic_order": "none"}, "notes_on_the_results": {"notes": ["By Löwdin's projections, I1's p orbital along the axis of Vzz holds 1.76 electrons, and the two across it 1.81 each on average; I2's p orbital along the axis of Vzz holds 1.94 electrons, and the two across it 1.72 each on average; I3's p orbital along the axis of Vzz holds 1.93 electrons, and the two across it 1.76 each on average. These counts move charge from anions to cations, so they compare only between sites with like neighbours, and to about 0.03 electron. In our tests such counts followed large changes of a gradient, but not always those of about 10%.", "Where the asymmetry is near 1, Vzz's sign and axis say little."]}, "run_times": {"this_property": ["r²SCAN+rVV10 single point with electric field gradients (13 atoms, 60 k-points): 50 s on 16 vCPUs (Intel Xeon).", "r²SCAN+rVV10 single point (13 atoms, 60 k-points): 46 s on 16 vCPUs (Intel Xeon).", "Together these used 26 vCPU-minutes."]}}